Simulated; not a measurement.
{"formula": "Sr2NdTaO6", "space_group": "P2_1/c", "property": "point defect", "of": {"defect": "interstitial H"}, "method": {"name": "r²SCAN supercell at one k-point, searched from several starting structures in PBEsol, corrected for its size, and set against HSE06's band edges", "program": "VASP 6.6.1, with our DFT code for the band edges and the permittivity, and pydefect 0.10.1 for the correction", "known_error": "Hydrogen's levels were 0.07 eV from measured ones on average in eight semiconductors, though in wide gaps it came out deep where a shallow state is also seen; formation energies were 0.5 eV off for Schottky and Frenkel pairs, nearly all in halides, and a like calculation of neutral oxygen vacancies was 0.8 eV off."}, "notes": ["Charges from +1 to −1 were calculated, in a supercell of 80 atoms whose images lie 11.7 Å apart. There, at one mean-value k-point, away from Γ, VASP relaxed eleven defect structures with PBEsol, and then, with r²SCAN, the best at each charge that the defect held. A relaxation stops, often at its first step in the second functional, once it is predicted to gain under 4 meV more in the first or 8 meV in the second, and that gain is counted. One that runs out of steps may have up to 50 meV left. The size correction (after Kumagai and Oba) uses a static permittivity of 27 to 36 by axis.", "Only its likeliest places were calculated, so a lower one may have been missed. Only the nearest neighbours are listed, so longer bonds may be left out. In such a compound of Ta, HSE06's gap may be too wide as well as too narrow, and the levels' depths err with it. The edges' error also passes into the formation energies of charged states, and of those with a shallow or localised carrier.", "The remaining notes are on the crystal's structure and ground state.", "Nd is calculated as trivalent, with its 4f electrons held in the core, so their moment and levels are left out. Its PAW file is pslibrary's, regenerated with an added f projector that was set by agreement with VASP.", "The gap in r²SCAN is usually too narrow, but the 4f levels that are left out, above all Pr's and Tb's, can really lie inside a wide gap, and make the real one narrower still.", "The ground state's values with spin–orbit coupling are our DFT code's without it, plus the changes that VASP finds in r²SCAN, since our DFT code can't add it with our PAW files that hold 4f electrons in the core."], "caution": "Some of these results are doubtful; see the notes after them.", "structure": {"cell": {"a": 5.871, "b": 6.015, "c": 10.203, "beta": 124.82}, "sites": [["Sr", "4e", 0.2604, 0.0443, 0.7487], ["Nd", "2a", 0, 0, 0], ["Ta", "2d", 0.5, 0, 0.5], ["O", "4e", 0.1772, 0.0352, 0.2722], ["O", "4e", 0.2735, 0.6863, 0.0469], ["O", "4e", 0.3732, 0.2729, 0.555]], "relaxed_in": "r²SCAN", "starting_structure": "a measured one from the Crystallography Open Database"}, "values": {"host_band_gap_eV": 5.27, "stable_charges": [1, -1], "transition_levels": [{"charges": "+1/-1", "above_valence_band_eV": 4.03, "below_conduction_band_eV": 1.24}], "formation_energy_with_fermi_level_at_valence_band_top_eV": {"+1": -1.96, "-1": 6.11}, "formation_energy_with_fermi_level_in_mid_gap_eV": 0.68, "growth_for_these_energies": {"favours_the_defect": "most", "chemical_potentials_from_elements_at_0_K_eV": {"H": -0.71}, "in_equilibrium_with": ["H₂ gas at 1000 K and 1 bar"]}}, "ground_state": {"method": "r²SCAN", "program": "our DFT code", "energy_above_hull_meV_per_atom": 0, "magnetic_order_without_4f_moments": "none"}, "notes_on_the_results": {"notes": ["Aligned by the mean electrostatic potential, HSE06's valence-band top lies 0.75 eV below r²SCAN's, and its conduction-band bottom 0.28 eV above r²SCAN's, whose gap is 4.25 eV with the supercell's settings. These values leave out spin–orbit coupling, which narrows the ground state's gap by 0.06 eV. The 4f electrons of Nd are held in the core, so any band edge, level or trapping that they would bring is left out. Unless it is said below, a deep level stays put while those edges move, so its depth changes by that edge's shift.", "The level (+1/−1) takes more than one electron at once (negative U), and there the charge 0 lies 0.83 eV higher with its electron self-trapped (and its self-interaction taken out).", "At a charge of +1, it has 1 O at 1.00 Å. At a charge of −1, it has 1 Ta at 1.99 Å, 2 O at 2.16 to 2.19 Å, 1 Nd at 2.30 Å and 2 Sr at 2.43 to 2.52 Å, and one O atom has moved 0.8 Å away from it.", "These further numbers aren't settled. The distortion that traps the electron costs 0.93 eV, so that its light would peak at 3.94 eV.", "With the Fermi level at the valence-band top, the formation energy is 2.91 eV at a charge of 0. By these runs that charge is never stable.", "H₂ is taken as no richer than at 1000 K and 1 bar, and all else is at 0 K. Steam and hydrogen's other gaseous compounds are counted only as solids at 0 K, so in a crystal that hydrogen reduces easily the true formation energy is higher. With the Fermi level less than 1.96 eV above the valence-band top its energy is below zero, so it would form until it had pushed the Fermi level back."]}, "run_times": {"this_property": ["Our DFT code, r²SCAN single point (20 atoms, 36 k-points): 9 s on 4 vCPUs (Intel Xeon 6975P-C).", "Our DFT code, HSE06 single point with band energies (20 atoms, 24 k-points, bands at 4 k-points): 97 s on 16 vCPUs (AMD EPYC).", "Our DFT code, r²SCAN single point with band energies (20 atoms, 64 k-points, bands at 4 k-points): 29 s on 4 vCPUs (AMD EPYC).", "Our DFT code, r²SCAN DFPT Γ-point phonons, permittivity and Born charges with their ground state (20 atoms, 36 k-points, 144-point k-mesh for the field's response in a reduced basis): 9.6 min on 16 vCPUs (AMD EPYC).", "pydefect, finite-size charge corrections, 17 runs: 2 to 3 s each on 4 vCPUs (AMD EPYC), summing to 41 s.", "Its runs, timed or not, include those on the perfect crystal, and any on an element, but not those behind its hull of competing phases."]}}